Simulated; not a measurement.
{"formula": "Ag3PdF8", "space_group": "C222", "property": "electric field gradients and quadrupole couplings", "method": {"name": "r²SCAN", "program": "dft", "known_error": "In our tests on 74 crystals, none a known magnet or with a U, 83 quadrupole couplings lay typically 10% from the measured ones, but small ones can be far off, and in four salts with nearly degenerate d orbitals Fe's Mössbauer splittings were mostly 1.6 to 3 times too large."}, "notes": ["The gradients are for atoms at rest. Vzz is the tensor's principal value of largest size. A site's number counts its element's sites in the structure's order.", "The gradients are those of the magnetic state, whose order, uneven filling of the orbitals or slight distortion can give a site a gradient or an asymmetry that the structure's symmetry forbids. Where it makes a site's atoms differ, the largest is given.", "The remaining notes are on the crystal's structure and ground state.", "Without a U, r²SCAN can turn an insulating oxide or halide with moments into a metal.", "r²SCAN can give a metal moments that are too large, or that the real one lacks, and can choose the wrong order."], "caution": "Some of these results are doubtful; see the notes after them.", "structure": {"cell": {"a": 5.573, "b": 10.806, "c": 6.856}, "sites": [["Ag", "2a", 0, 0, 0], ["Ag", "4k", 0.25, 0.25, 0.7568], ["Pd", "2d", 0, 0, 0.5], ["F", "4g", 0, 0.1956, 0], ["F", "4h", 0, 0.1795, 0.5], ["F", "8l", 0.2352, 0.0055, 0.7044]], "relaxed_in": "r²SCAN", "starting_structure": "a calculated one from the Alexandria database"}, "values": {"sites": {"Ag1": {"Vzz_1e21_V_per_m2": 3.36, "asymmetry": 0.52, "Vzz_axis": "along b (towards a neighbouring F)"}, "Ag2": {"Vzz_1e21_V_per_m2": 3.97, "asymmetry": 0.34, "Vzz_axis": "at 76° to its shortest bond (to F)"}, "Pd": {"Vzz_1e21_V_per_m2": null}, "F1": {"Vzz_1e21_V_per_m2": -11.0, "asymmetry": 0.02}, "F2": {"Vzz_1e21_V_per_m2": 18.3, "asymmetry": 0.59}, "F3": {"Vzz_1e21_V_per_m2": 20.1, "asymmetry": 0.1}}}, "ground_state": {"method": "r²SCAN", "program": "dft", "energy_above_hull_meV_per_atom": 83, "magnetic_order": "ferromagnetic", "kind_of_order_is_decided_in_this_method": false}, "notes_on_the_results": {"notes": ["In 10²¹ V/m², Vzz comes out as −1.92 (asymmetry 0.54) at Pd. That isn't given as a value, since it's what is left of large parts that cancel, on which our codes have disagreed.", "By Löwdin's projections, Ag1's d orbitals hold 9.59 electrons, and dxy + dx²−y² − (dxz + dyz)/2 − dz² is +0.34, with z along the axis of Vzz; Ag2's d orbitals hold 9.79 electrons, and dxy + dx²−y² − (dxz + dyz)/2 − dz² is −0.11, with z along the axis of Vzz. These counts move charge from anions to cations, so they compare only between sites with like neighbours, and to about 0.03 electron. A positive imbalance makes Vzz more positive, but uneven p orbitals, which aren't counted, often outweigh it.", "At F1, F2 and F3, a coarser mesh of k-points may change the gradient by up to a quarter, or by 0.04 × 10²¹ V/m² where it is small.", "The remaining notes are on the crystal's structure and ground state.", "The crystal lies 83 meV per atom above another structure of this formula, one built by analogy with a form of CeAg₃F₈, in space group R-3m.", "The magnetic order is undecided, since the lowest states are too close to rank with confidence."]}, "run_times": {"this_property": ["r²SCAN single point with electric field gradients, 2 runs (12 atoms, spin-polarised): 62 s (480 k-points) and 96 s (960 k-points) on 16 vCPUs (AMD EPYC).", "r²SCAN single point (12 atoms, 480 k-points, spin-polarised): 66 s on 16 vCPUs (AMD EPYC).", "Together these used 60 vCPU-minutes."]}}